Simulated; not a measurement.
{"formula": "SiO2", "space_group": "C222_1", "property": "relaxed structure and formation energy", "method": {"name": "r²SCAN", "program": "dft", "known_error": "On oxides and halides in our tests, it missed measured formation enthalpies by 0.07 eV per atom and volumes by 1% on average. Its competing phases and elements may have used any of our builds. Put on one zero, their energies agreed within 0.13 meV per atom in nine of ten, but about one magnetic run in fifty ended in another state."}, "notes": ["The hull is built from a list of measured and predicted phases of these elements, in the same method. Most of those were relaxed by a learned potential and then loosely by DFT, which in a few left the potential's cell as it was.", "A label such as O1 counts that element's sites, in the structure's order.", "A crystal with this formula and space group has been made, but this one began from another, predicted structure, and needn't have the same arrangement of atoms.", "The formation energy is relative to diamond Si and O₂ molecules.", "The gap in r²SCAN is typically 20 to 30% too narrow, by our tests."], "structure": {"cell": {"a": 4.934, "b": 8.811, "c": 8.219}, "sites": [["Si", "8c", 0.0892, 0.1639, 0.0629], ["O", "4a", 0.1905, 0, 0], ["O", "4b", 0, 0.1541, 0.25], ["O", "8c", 0.1635, 0.2174, 0.5478]], "relaxed_in": "r²SCAN", "before_relaxation": {"source": "a calculated one from the Alexandria database", "space_group": "C222_1", "cell": {"a": 5.054, "b": 8.899, "c": 8.417}, "sites": [["Si", "8c", 0.0684, 0.1645, 0.0627], ["O", "4a", 0.161, 0, 0], ["O", "4b", 0, 0.1573, 0.25], ["O", "8c", 0.1901, 0.2172, 0.5377]]}}, "values": {"formation_energy_eV_per_atom": -3.013, "energy_above_hull_meV_per_atom": 9, "cohesive_energy_eV_per_atom": 6.46, "band_gap_eV": 6.32, "gap_is_direct": true, "least_direct_gap_eV": 6.32, "density_g_per_cm3": 2.23, "volume_Å3_per_atom": 14.89, "magnetic_order": "none", "dimensions_of_bonding": 3, "is_polar": false, "nearest_neighbours_Å": {"Si–O": 1.6}, "neighbours": {"Si": "4 O (1 at 1.60 and 3 at 1.61 Å) [SiO₄ tetrahedron]", "O1": "2 Si at 1.61 Å (144° apart)", "O2": "2 Si at 1.60 Å (174° apart)", "O3": "2 Si at 1.61 Å (145° apart)"}, "shortest_distances_of_other_pairs_Å": {"Si–Si": 3.07}, "lowest_mixture_of_other_formulas": [{"formula": "Si6O13", "space_group": "C2/m", "share_of_atoms": 0.745, "formation_energy_eV_per_atom": -2.693, "structure_is_from": "the Materials Project"}, {"formula": "Si5O8", "space_group": "P1", "share_of_atoms": 0.255, "formation_energy_eV_per_atom": -2.453, "structure_is_from": "the Materials Project"}], "energy_above_that_mixture_meV_per_atom": -381}, "measured": ["Measured on SiO2 (phase not stated): band gap 9.0 eV (300 K).", "Measured on SiO2 (amorphous, fused silica): band gap 9.0 eV (298 K).", "Measured on SiO2 (α): cohesive energy 1851 kJ/mol (0 K, from formation enthalpies).", "Measured on SiO2 (phase not stated): cohesive energy 1864.9 kJ/mol (standard enthalpy of atomization).", "Measured on SiO2 (amorphous, silica glass): cohesive energy 6.42 eV per atom (mean atomisation enthalpy).", "Measured: density 2.26 g/cm³ (α-tridymite, natural mineral).", "Measured: density 2.26 g/cm³ (α-tridymite).", "Measured on SiO2 (alpha quartz, P3121): formation enthalpy -910.94 kJ/mol.", "Measured on SiO2 (alpha quartz, P3121): formation enthalpy -910.7 kJ/mol (single crystal, 298.15 K).", "Measured on SiO2 (α-tridymite): formation enthalpy -909.06 kJ/mol (298 K).", "Measured on SiO2 (P42/mnm): optical gap 8.75 eV (single crystal, 290 K, optical absorption threshold).", "Measured: volume 15.08 Å³/atom (diffraction)."], "notes_on_the_results": {"notes": ["DFT reaches this structure both by itself and after a learned potential has taken the relaxation's first steps. No distortion of lower symmetry was looked for, except any that an order of spins or orbitals brings, so the crystal may be unstable against one.", "Through its 4 O, Si shares corners with 4 Si (Si–O–Si 144 to 174°).", "The crystal lies 9 meV per atom above another structure of this formula, a measured one (COD 9005017) in space group P3_221. That structure has a formation energy of −3.021 eV per atom and 12.6 Å³ per atom, and is listed with 9 atoms in its primitive cell. On its own mesh of k-points, that structure's gap is 6.6 eV in r²SCAN.", "No moments survive from a start with parallel spins.", "The band gap is direct, at Γ. The valence bands are as high at the zone-boundary point k = (0, 1, 0), to within 0.01 eV. Here k is in the reciprocal axes of the conventional cell."]}, "run_times": {"relaxation_and_ground_state": ["The learned potential PET-MAD, first guess at the structure, which DFT may not use (12 atoms): 17 s on 4 vCPUs (AMD EPYC).", "r²SCAN single point, 3 runs (12 atoms): from 12 s (48 k-points, spin-polarised) to 19 s (240 k-points) on 4 vCPUs (Intel Xeon), summing to 47 s.", "r²SCAN relaxation, 2 runs (12 atoms): 8 s (32 k-points, 6 steps) and 9 s (48 k-points, 5 steps) on 4 vCPUs (Intel Xeon).", "r²SCAN single point with band energies, 2 runs (12 atoms, 48 k-points): 14 s (bands at 8 k-points) and 18 s (bands at 76 k-points) on 4 vCPUs (Intel Xeon).", "Together these used 7.5 vCPU-minutes."]}}